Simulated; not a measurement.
{"property": "core-level binding energies and their shifts (XPS)", "surface": "hydroxylated anatase TiO₂(001), with 4.7 terminal OH per nm²", "species": "MeCHO (acetaldehyde), after a reaction on the surface. It has become C2H5O2 (with OH from the slab, bonded to the surface's Ti). Within the slab 1 Ti–O bond opened.", "structure_from": "r²SCAN+rVV10 in our DFT code relaxed it, after a search with a learned potential. That search was for the whole adsorbate and met this product on the way, so other products may lie lower, and the barrier to it wasn't calculated. In that functional it lies at -0.92 eV from the clean slab and the free adsorbate.", "series": ["Core levels of the products of the adsorption of aldehydes and ketones on hydroxylated anatase TiO₂(001), with 4.7 terminal OH per nm², changing the groups on the carbonyl", "Core levels of the products of the adsorption of MeCHO on hydroxylated crystalline oxides, changing the oxide"], "slab": "The slab was cut from the bulk crystal, with 4 trilayers, of which the lowest 2 are held. Split water has opened every third row of its Ti–O–Ti bridges, at places that were sought with the learned potential PET-MAD and ranked in r²SCAN+rVV10. Its back has the same ending, which is held too. Here its cell has 16 H, 79 O, 36 Ti and 2 C in all, on 1.28 nm², which makes 0.78 of the added species per nm². The spacing of the opened rows is this cell's, and the slab leaves out the real clean face's reconstruction. One OH in six gives no hydrogen bond.", "definition": "A binding energy is the energy that takes one electron out of that atom's core shell, with the other electrons relaxed and the nuclei held, as in the main line of an X-ray photoelectron spectrum (XPS). It counts from the clean face's vacuum level, with the substrate's own lines held where they are on the clean face, as spectra are aligned in practice. A measured spectrum counts from the sample's Fermi level, and so lies several eV lower, so it's the distances between the lines here, the substrate's included, that compare with one. A shift is this line less the other, so that a positive one is a higher binding energy. Its initial-state part is the change in the depth of the shell's Kohn–Sham level without a hole, and its final-state part is the rest, which is negative where the hole is better screened. Satellites, multiplets and vibrations are left out.", "method": "Plane-wave PAW DFT in VASP 6.6.1, in r²SCAN, HSE06 and PBEsol, all on that one structure, with a cutoff of 450 eV, real-space projectors, Gaussian smearing of 0.05 eV, a shifted 2×2 mesh, and the Coulomb kernel cut off across the vacuum. The PAW files are H, O, Ti_sv and C. Each energy is the difference of two self-consistent total energies, with and without the hole (ΔSCF). The hole is spherical and has no spin, and the rest of the core is frozen. The runs have no spin. The electron leaves the slab. Our own classical correction turns the thin slab, with a hole in every cell, into a thick solid with one hole. It treats the hole as a charge in a layered dielectric (after Komsa and Pasquarello, Phys. Rev. Lett. 110, 095505, 2013), whose permittivity is the slab's own answer to a field in r²SCAN. With a hole the bands' fillings are held, with few or no empty bands, so VASP's warnings of too few bands and of their order are expected. The energy is minimised until a step gains under 3 meV, or for at most 16 steps (twice, if those still gain over 30), in PBEsol from the ground state's orbitals, and then in each other functional from the last one's. That aims at the state which grows out of the ground state, though where the hole pulls an empty level down, electrons can drift into it. HSE06 took one point of that mesh, plus r²SCAN's change from there to the whole mesh. Charges are Bader's, from critic2, and count the hole's own. They're only a rough guide to a shift, since a hole makes its atom's basin swell, and the border between two atoms of one element moves easily. So a species' gain of Bader electrons overstates what the hole draws from the slab, most of all where its atom is bonded to the surface. A bond here is a distance within about 0.4 Å of the sum of two covalent radii.", "scale": "The calculation gives only differences, so each functional is made to match one measured line of each element, which no shift depends on: O 1s at 539.9 eV in H2O gas (as given by Ozaki et al., 2016); C 1s at 290.84 eV in CH4 gas (as given by Wang and Chong, 2025); Ti 2p3/2 at 453.8 eV from the Fermi level in titanium (as given by the X-Ray Data Booklet), with HSE06 made to match r²SCAN on TiCl4 gas instead. ", "known_errors": "Our lab check was on OH, water and small molecules on oxides, half of them on TiO₂. r²SCAN missed 14 measured shifts between two lines of one element in one sample by 0.30 eV on average, or 11% of their mean size (HSE06 by 0.31 eV and PBEsol by 0.29 eV), and by 1.1 at most, and had the right sign in 14 of the 14 of 0.2 eV or more. It missed 4 distances between lines of unlike elements by 0.34 eV on average, or 0.16% (HSE06 by 0.26 eV and PBEsol by 0.53 eV), and by 0.5 at most. That met our own marks. A transition metal's own line in a compound is less sure: r²SCAN missed 6 measured shifts of Ti, Cr, Fe and Co between gases by 0.45 eV on average, or 18% (HSE06 by 0.30 eV). The scale of Ti is set in a metallic crystal, and carries over to other materials less well. On such scales r²SCAN's binding energies of gases were off from measurements by -0.1 to +0.1 eV for Sn, -1.2 to -0.3 eV for Ti, -1.1 to -0.3 eV for Cr, +0.3 to +0.4 eV for Fe and +0.2 to +0.9 eV for Co (at most 0.3%), and no other element was tested. A distance between such a line and another element's has that error too, and shifts between like compounds should be surer. On the molecules by which we chose the PAW files, r²SCAN's shifts differed on average from those of all-electron PySCF, whose whole core relaxes, by 0.03 eV for O (2%; 8 molecules; 0.05 eV in the final-state part alone), 0.05 eV for C (1%; 10 molecules; 0.03 eV in the final-state part alone) and 0.09 eV for Ti (3%; 3 molecules; 0.10 eV in the final-state part alone). In tests on a few insulators and semiconductors, a line moved by 0.03 eV on average and 0.16 at most with the holes twice as far apart, at the same coverage (21 holes, in PBEsol); by 0.03 eV on average and 0.10 at most with a thicker slab (9 holes, in PBEsol); by 0.01 eV on average and 0.08 at most with a finer k-mesh (15 holes, in PBEsol); by 0.03 eV on average and 0.13 at most with a cutoff of 600 eV and exact projectors (9 holes, in r²SCAN). Between our thin slabs of one compound, the distance of the substrate's own lines from each other varies by up to about 0.4 eV (0.7 in SrTiO₃). No shift of a surface species from a free molecule was checked against measurements, and such a one also has the error of the face's vacuum level. The lines are for this coverage, and include the field of the species in the other cells. In three PBEsol tests outside metals, a quarter of the coverage moved a line by 0.14 to 0.37 eV, or 14 to 27% of the species' change to the vacuum level. A line also depends on its structure: bonds 0.02 Å shorter moved one molecule's Hf 4f by 0.22 eV.", "substrate": {"about": "Its own lines are of a hole on one atom near the clean slab's middle, which is only 5 Å under its outermost atoms, moved by their initial-state shifts to the mean of that element's atoms there.", "binding_energy_eV": {"Ti 2p3/2": {"r²SCAN": 463.5, "HSE06": 463.84, "PBEsol": 463.03}, "O 1s": {"r²SCAN": 535.65, "HSE06": 535.76, "PBEsol": 535.69}}, "standard_deviation_of_those_atoms'_levels_in_r²SCAN_eV": {"Ti": 0.06, "O": 0.12}, "electronic_permittivity_in_the_slab's_middle_in_r²SCAN": 5.7, "change_of_the_vacuum_level_from_the_clean_face's_in_r²SCAN_eV": -0.12}, "lines": [{"line": "O 1s", "atom": "O1", "which_is": "O in C2H4O, bonded to C, and to Ti of the surface", "atoms_like_it_with_itself": 1, "bond_lengths_ang": {"C": [1.41], "surface Ti": [1.78]}, "height_over_the_clean_face's_outermost_heavy_atom_ang": 0.0, "binding_energy_eV": {"r²SCAN": 536.51, "HSE06": 536.53, "PBEsol": 536.58}, "shifts": [{"from": "the substrate's own line", "eV": {"r²SCAN": 0.86, "HSE06": 0.78, "PBEsol": 0.9}, "initial-state_part_in_r²SCAN_eV": 0.02, "final-state_part_in_r²SCAN_eV": 0.84}, {"from": "free MeCHO's O bonded to C", "eV": {"r²SCAN": -1.94, "HSE06": -1.93, "PBEsol": -1.98}, "initial-state_part_in_r²SCAN_eV": 0.77, "final-state_part_in_r²SCAN_eV": -2.71}], "in_r²SCAN": {"bader_charge_without_and_with_the_hole_e": [-1.12, -0.69], "species'_gain_of_bader_electrons_with_the_hole": 0.45, "correction_for_the_hole's_images_already_included_eV": 2.53}}, {"line": "C 1s", "atom": "C2", "which_is": "C in C2H4O, bonded to H, O and C, and to O of the surface", "atoms_like_it_with_itself": 1, "bond_lengths_ang": {"H": [1.1], "O": [1.41], "C": [1.51], "surface O": [1.42]}, "height_over_the_clean_face's_outermost_heavy_atom_ang": 1.1, "binding_energy_eV": {"r²SCAN": 293.14, "HSE06": 293.25, "PBEsol": 293.07}, "shifts": [{"from": "free MeCHO's C bonded to H, O and C", "eV": {"r²SCAN": -0.93, "HSE06": -0.92, "PBEsol": -0.95}, "initial-state_part_in_r²SCAN_eV": 1.08, "final-state_part_in_r²SCAN_eV": -2.01}], "in_r²SCAN": {"bader_charge_without_and_with_the_hole_e": [1.04, -0.07], "species'_gain_of_bader_electrons_with_the_hole": 0.72, "correction_for_the_hole's_images_already_included_eV": 2.73}}, {"line": "C 1s", "atom": "C3", "which_is": "C in C2H4O, bonded to 3 H and C", "atoms_like_it_with_itself": 1, "bond_lengths_ang": {"H": [1.09, 1.09, 1.09], "C": [1.51]}, "height_over_the_clean_face's_outermost_heavy_atom_ang": 2.4, "binding_energy_eV": {"r²SCAN": 290.13, "HSE06": 290.15, "PBEsol": 290.11}, "shifts": [{"from": "free MeCHO's C bonded to 3 H and C", "eV": {"r²SCAN": -1.35, "HSE06": -1.35, "PBEsol": -1.37}, "initial-state_part_in_r²SCAN_eV": -0.08, "final-state_part_in_r²SCAN_eV": -1.27}], "in_r²SCAN": {"bader_charge_without_and_with_the_hole_e": [0.01, -1.11], "species'_gain_of_bader_electrons_with_the_hole": 0.23, "correction_for_the_hole's_images_already_included_eV": 2.98}}, {"line": "Ti 2p3/2", "atom": "Ti4", "which_is": "surface Ti bonded to 4 O, and to O of the species", "atoms_like_it_with_itself": 1, "bond_lengths_ang": {"O": [1.78, 1.96, 2.0, 2.04], "species O": [1.78]}, "height_over_the_clean_face's_outermost_heavy_atom_ang": -1.5, "binding_energy_eV": {"r²SCAN": 463.1, "HSE06": 463.34, "PBEsol": 462.69}, "shifts": [{"from": "the substrate's own line", "eV": {"r²SCAN": -0.4, "HSE06": -0.5, "PBEsol": -0.35}, "initial-state_part_in_r²SCAN_eV": -0.66, "final-state_part_in_r²SCAN_eV": 0.26}], "in_r²SCAN": {"bader_charge_without_and_with_the_hole_e": [2.27, 2.07], "correction_for_the_hole's_images_already_included_eV": 2.4}}, {"line": "O 1s", "atom": "O5", "which_is": "surface O bonded to H, and to C of the species", "atoms_like_it_with_itself": 1, "bond_lengths_ang": {"H": [0.98], "species C": [1.42]}, "hydrogen_bonds": ["accepted from O, 1.61 Å from the H", "donated to O, 1.88 Å from the H"], "height_over_the_clean_face's_outermost_heavy_atom_ang": 1.3, "binding_energy_eV": {"r²SCAN": 538.01, "HSE06": 538.03, "PBEsol": 538.04}, "shifts": [{"from": "the substrate's own line", "eV": {"r²SCAN": 2.36, "HSE06": 2.27, "PBEsol": 2.35}, "initial-state_part_in_r²SCAN_eV": 0.36, "final-state_part_in_r²SCAN_eV": 2.0}], "in_r²SCAN": {"bader_charge_without_and_with_the_hole_e": [-1.2, null], "correction_for_the_hole's_images_already_included_eV": 2.71}}], "agreement_of_the_functionals": {"shifts_whose_sign_they_agree_on": 6, "shifts_whose_sign_they_disagree_on": 0, "their_mean_span": "0.08 eV, or 6% of the shifts' mean size"}, "clean_face's_top_atoms'_binding_energies_in_r²SCAN_eV": ["O bonded to H and Ti, 0.1 Å deep: 536.17", "O bonded to H and Ti, 0.1 Å deep: 536.97", "Ti bonded to 5 O, 1.7 Å deep: 463.21", "O bonded to 2 Ti, 0.9 Å deep: 535.73", "O bonded to 3 Ti, 1.9 Å deep: 535.79", "O bonded to 3 Ti, 3.5 Å deep: 535.63"], "structure": {"about": "In Å, with z along the outward normal. The atoms with lines are numbered, and the rest of the species and the slab's nearest atoms follow.", "cell_ang": [[11.325, 0.0, 0.0], [0.0, 11.325, 0.0], [0.0, 0.0, 25.0]], "atoms": ["O1 0.00 0.00 0.00", "C2 -0.85 0.15 1.12", "C3 -0.15 -0.37 2.34", "Ti4 0.21 -0.94 -1.50", "O5 -1.13 1.53 1.30", "H 0.11 -1.42 2.20", "H -0.81 -0.28 3.21", "H 0.76 0.21 2.52", "H -1.79 -0.38 0.92", "H -1.92 1.80 0.81", "H 0.02 2.26 0.45", "O 0.20 -2.63 -0.95", "O 2.10 -0.68 -1.95", "O -1.72 -0.71 -1.97", "O 0.20 -0.57 -3.51", "O -4.03 0.08 -0.20", "O 0.66 2.68 -0.19", "O -3.40 2.53 -0.10", "H -3.71 1.58 -0.13", "Ti 2.09 -0.54 -3.94", "Ti -1.67 -0.54 -3.96", "Ti -3.59 -1.05 -1.60", "H -4.99 0.06 0.01", "Ti 0.22 -4.30 -1.72", "O -3.51 -2.70 -0.92"]}, "run_times": ["the ground state of a slab in VASP, in PBEsol and then r²SCAN, with its answer to a field (133 atoms): 2,335 s on 16 vCPUs (Intel Xeon).", "the ground state of a slab in VASP, in PBEsol and then r²SCAN and then HSE06 (133 atoms): 5,575 s on 16 vCPUs (AMD EPYC).", "a core hole of a slab in VASP, in PBEsol and then r²SCAN, 5 runs (133 atoms): 637 to 1,219 s each on 16 vCPUs (AMD EPYC, Intel Xeon).", "a core hole of a slab in VASP, in PBEsol and then r²SCAN and then HSE06, 5 runs (133 atoms): 2,835 to 3,621 s each on 16 vCPUs (AMD EPYC, Intel Xeon)."]}